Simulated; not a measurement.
{"formula": "Hg(PF6)Cl", "space_group": "C2", "property": "spin–orbit splittings at the band edges", "method": {"name": "r²SCAN with spin–orbit coupling", "program": "dft", "known_error": "In our tests on 11 semiconductors with no atom heavier than tellurium, r²SCAN's split-off energies were typically 5% under the measured ones (in Carrier and Wei, arXiv:cond-mat/0403409), while its gaps are usually too narrow, and its spin splittings have had only one test against measurement (Sakano et al., arXiv:1205.3005)."}, "notes": ["The bands, and so the gap, were made self-consistent with spin–orbit coupling, with no atom moved.", "Coordinates of k are in the reciprocal axes of the conventional cell.", "The remaining notes are on the crystal's structure and ground state.", "The gap of a halide in r²SCAN+rVV10 is typically 25 to 35% too narrow, by our tests."], "structure": {"cell": {"a": 7.534, "b": 7.757, "c": 4.512, "beta": 101.23}, "sites": [["Hg", "2a", 0, 0, 0], ["P", "2a", 0, 0.5623, 0], ["Cl", "2b", 0, 0.1084, 0.5], ["F", "4c", 0.1115, 0.7161, 0.2096], ["F", "4c", 0.1154, 0.4197, 0.2078], ["F", "4c", 0.1501, 0.567, 0.7887]], "relaxed_in": "r²SCAN+rVV10", "starting_structure": "a calculated one from the Alexandria database"}, "values": {"r²SCAN_gap_without_the_coupling_eV": 2.57, "r²SCAN_gap_with_the_coupling_eV": 2.56, "valence_top_at": "near k = (0.5, 0, −0.5)", "conduction_bottom_at": "near k = (0, 0, 0.01)", "valence_spin_splitting_meV": 8, "conduction_spin_splitting_meV": 9, "conduction_spin_splitting_coefficient_α_eV_Å": 0.32}, "ground_state": {"method": "r²SCAN+rVV10", "program": "dft", "energy_above_hull_meV_per_atom": 0, "magnetic_order": "none"}, "notes_on_the_results": {"notes": ["Without the coupling, neither edge is a threefold level that lies clear of the other bands, so no split-off energy is given.", "Spins at the valence edge: the band's two branches lie 8.2 meV apart. The edge is a valley away from the k-points at which time reversal makes them meet, so it has no linear coefficient. Of such points the band comes nearest to the edge at the zone-boundary point k = (0.5, 0.5, −0.5), 3.7 meV lower, near which its branches part by 2αk, with α of 0.09 eV Å roughly along [0 0 1] and next to nothing across it.", "Spins at the conduction edge: the band's two branches lie 9.3 meV apart. The edge lies 0.015 Å⁻¹ from Γ, where time reversal makes them meet, and under 1 meV lower than the band there. Near Γ they part by 2αk, with a linear coefficient α of 0.32 eV Å along [0 0 1] and next to nothing across it. The spins keep mostly to one axis, roughly along [3 0 1]. Their component along it makes up 100% of their squared length, with each direction of k weighted by its splitting squared. Rashba's pattern makes up 49% of the spins' squared length, with the same weights.", "The remaining notes are on the crystal's structure and ground state.", "The crystal's relaxation began in space group P1 with 9 atoms in the primitive cell, and ended within 0.03 Å of the higher symmetry of space group C2."]}, "run_times": {"this_property": ["r²SCAN single point (9 atoms, 72 k-points): 9 s on 4 vCPUs (Intel Xeon).", "r²SCAN single point (9 atoms, 320 k-points): 19 s on 16 vCPUs (Intel Xeon).", "r²SCAN single point with band energies (9 atoms, 72 k-points, bands at 250 k-points): 6 s on 16 vCPUs (AMD EPYC).", "r²SCAN single point with band energies, 2 runs (9 atoms, 72 k-points): 12 s (bands at 30 k-points) and 15 s (bands at 51 k-points) on 4 vCPUs (Intel Xeon).", "r²SCAN+SOC single point with band energies (9 atoms, 72 k-points, with a search for the band edges over many further k-points): 11 s on 16 vCPUs (AMD EPYC).", "Together these used 12 vCPU-minutes."]}}